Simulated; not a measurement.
{"formula": "Sc2GeO5", "space_group": "C2/c", "property": "lattice thermal conductivity", "of": {"temperature_K": 600}, "method": {"name": "the phonons' Boltzmann equation with three-phonon, four-phonon and isotope scattering, and wave-like tunnelling between branches, on forces from r²SCAN", "program": "The DFT code, phono3py 4.13 and FourPhonon 1.3, with our own scripts for the force constants", "known_error": "In our test of r²SCAN near 300 K on 44 crystals that are bonded in three dimensions, it lay typically 13% above single crystals' measured values and 50% above polycrystals', and one in ten was off by a factor of 2."}, "notes": ["The crystal is taken as perfectly ordered, and any mixing of its elements on one kind of site, as in a solid solution, would usually lower the conductivity, and greatly if their masses differ widely.", "The conductivity is a mean over directions, for the perfect lattice as it is at 0 K, whether or not that survives to this temperature.", "The force constants were fitted to the forces in 70 randomly displaced supercells, with Born charges found by perturbation theory with r²SCAN.", "The strongest bonds set the cubic forces' share, which says little of a loosely held atom.", "The carriers' medians are weighted by the heat that each mode carries, and that of the free path needn't be the product of the other two. These medians follow whichever modes still carry the heat, so more scattering can raise them.", "Branches are counted from the lowest at each wavevector.", "The phonons' mesh has 90 wavevectors, and a listed mode's share of the heat is that of all its equivalent wavevectors together. The modes nearest Γ also stand for the longer waves that the mesh misses, so their shares, and those of the lowest frequencies, depend on the mesh.", "Tunnelling between branches is in the conductivity, and is left out of the shares of the heat and of the medians.", "The grains' walls are taken to scatter every phonon. The values by axis within one grain have the bulk crystal's tunnelling.", "An element's sites are numbered in the order in which the structure lists them.", "Wavevectors q are in the reciprocal axes of the conventional cell.", "The remaining notes are on the crystal's structure and ground state.", "The gap in r²SCAN is typically 20 to 30% too narrow, by our tests."], "caution": "The crystal's structure or ground state is in some doubt; see the notes after the results.", "structure": {"cell": {"a": 10.918, "b": 10.491, "c": 10.655, "beta": 93.48}, "sites": [["Sc", "8f", 0.0113, 0.1405, 0.4299], ["Sc", "8f", 0.1548, 0.3512, 0.9382], ["Sc", "8f", 0.1767, 0.3152, 0.2454], ["Ge", "4e", 0, 0.8564, 0.25], ["Ge", "8f", 0.1674, 0.3938, 0.544], ["O", "4e", 0, 0.237, 0.25], ["O", "8f", 0.0128, 0.0482, 0.6149], ["O", "8f", 0.0319, 0.3065, 0.5466], ["O", "8f", 0.1366, 0.2305, 0.7805], ["O", "8f", 0.1537, 0.4557, 0.1135], ["O", "8f", 0.1663, 0.2026, 0.075], ["O", "8f", 0.1761, 0.4536, 0.3881], ["O", "8f", 0.1971, 0.1775, 0.3962]], "relaxed_in": "r²SCAN", "starting_structure": "a calculated one from the Materials Project"}, "values": {"conductivity_W_per_m_K": 4.9, "conductivity_by_axis_W_per_m_K": {"a": 5.0, "b": 4.8, "c": 4.8}, "principal_conductivities_W_per_m_K": [4.7, 4.8, 5.2], "isotopically_pure_conductivity_W_per_m_K": 4.9, "conductivity_in_100_nm_grains_W_per_m_K": 3.6, "conductivity_by_axis_within_one_100_nm_grain_W_per_m_K": {"a": 3.8, "b": 3.4, "c": 3.6}, "frequency_below_which_heat_is_carried_in_100_nm_grains_cm-1": {"50%": 81, "90%": 216}, "percent_of_heat_by_the_lowest_three_branches_in_100_nm_grains": 67, "lattice_thermal_diffusivity_mm2_per_s": 1.6, "isochoric_heat_capacity_MJ_per_m3_K": 2.98, "heat_carriers": {"median_free_path_nm": 35, "median_speed_km_per_s": 3.7, "median_lifetime_ps": 7.9, "percent_of_heat_capacity_that_carries_half_the_heat": 0.41}, "frequency_below_which_heat_is_carried_cm-1": {"50%": 67, "90%": 154}, "percent_of_heat_by_frequency_cm-1": {"0 to 50": 31, "50 to 100": 49, "100 to 150": 10, "150 to 200": 3, "200 to 250": 2, "250 to 300": 2, "over 300": 4}, "percent_of_heat_by_branch": {"1": 38, "2": 23, "3": 16, "4": 3, "5": 3, "6": 1, "7 to 144": 15}, "modes_that_carry_the_most_heat": [{"branch": 1, "at": "q = (0, 1/5, 1/3)", "equivalent_wavevectors": 4, "frequency_cm-1": 46, "speed_km_per_s": 3.7, "lifetime_ps": 25, "percent_of_heat": 4.9}, {"branch": 1, "at": "q = (0, 1/5, 0)", "equivalent_wavevectors": 2, "frequency_cm-1": 20, "speed_km_per_s": 3.1, "lifetime_ps": 120, "percent_of_heat": 4.7}, {"branch": 1, "at": "q = (0, 0, 1/3)", "equivalent_wavevectors": 2, "frequency_cm-1": 42, "speed_km_per_s": 3.9, "lifetime_ps": 34, "percent_of_heat": 4.7}, {"branch": 3, "at": "q = (0, 1/5, 0)", "equivalent_wavevectors": 2, "frequency_cm-1": 51, "speed_km_per_s": 7.8, "lifetime_ps": 16, "percent_of_heat": 4.0}, {"branch": 1, "at": "q = (1/3, 0, 0)", "equivalent_wavevectors": 2, "frequency_cm-1": 34, "speed_km_per_s": 3.6, "lifetime_ps": 37, "percent_of_heat": 4.0}, {"branch": 2, "at": "q = (1/3, 0, 0)", "equivalent_wavevectors": 2, "frequency_cm-1": 41, "speed_km_per_s": 3.8, "lifetime_ps": 33, "percent_of_heat": 3.9}, {"branch": 1, "at": "q = (1/3, 1/5, 0)", "equivalent_wavevectors": 4, "frequency_cm-1": 47, "speed_km_per_s": 4.0, "lifetime_ps": 17, "percent_of_heat": 3.5}, {"branch": 3, "at": "q = (1/3, 1/5, 0)", "equivalent_wavevectors": 4, "frequency_cm-1": 92, "speed_km_per_s": 6.9, "lifetime_ps": 5.3, "percent_of_heat": 3.3}], "heat_capacity_weighted_anharmonic_linewidth_percent_of_frequency": 2.9, "cubic_forces_at_classical_thermal_displacements_percent_of_harmonic": 21, "four_phonon_percent_of_heat_carrying_phonons_scattering": 6, "tunnelling_percent_of_conductivity": 22}, "ground_state": {"method": "r²SCAN", "program": "dft", "energy_above_hull_meV_per_atom": 0, "magnetic_order": "none"}, "notes_on_the_results": {"notes": ["The direction of the lowest principal value lies 33° from c.", "The conductivity would be 5% higher without four-phonon scattering, and unchanged in the relaxation-time approximation.", "Our own correction for the longest sound waves, which phono3py's mesh samples poorly, gives 15% of the conductivity.", "Tunnelling isn't calculated again for the mean values without four-phonon scattering, with one isotope of each element and in grains, but is held at 1.1 W/(m K).", "By the fitted force constants, the lowest optical mode at Γ is 99 cm⁻¹, with 40% of its kinetic energy on Ge (27% on Ge2 and 13% on Ge1), 34% on O and 26% on Sc (13% on Sc2 and 12% on Sc1); and the lowest mode of the waves that double the cell, at q = (0, 0, 1/2), is 62 cm⁻¹, moving the atoms mostly along a, with 36% of its kinetic energy on Sc (13% on Sc2 and 12% on Sc1), 32% on O and 31% on Ge (20% on Ge2 and 11% on Ge1).", "A separate calculation of its harmonic spectrum, by frozen waves, found no imaginary mode at its own wavevectors.", "The remaining notes are on the crystal's structure and ground state.", "Learned potentials relaxed some other structures of this formula and put them higher, and DFT didn't calculate them, so one may still be lower."]}, "run_times": {"this_property": ["Drawing of randomly displaced supercells: 6 s on 4 vCPUs (AMD EPYC).", "r²SCAN single point, 74 runs: from 16 s (192 atoms, 1 k-point) to 1.8 min (240 atoms, 4 k-points) on 16 vCPUs (AMD EPYC), summing to 49 min.", "r²SCAN DFPT permittivity and Born charges with their ground state (48 atoms, 18 k-points, further k-points of its own for the field's response): 35 s on 16 vCPUs (AMD EPYC).", "phono3py and FourPhonon, phonon Boltzmann transport with three-phonon scattering and randomly sampled four-phonon processes, after a fit of force constants to given forces (48 atoms, 90 three-phonon q-points): 21 min on 16 vCPUs (Intel Xeon).", "Together these used 19 vCPU-hours."]}}